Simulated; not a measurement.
{"formula": "PdPtCuIn", "space_group": "I-4m2", "property": "orbital make-up of the electronic states", "method": {"name": "r²SCAN, with Löwdin's projections of the states", "program": "our DFT code", "known_error": "In our tests on 61 crystals, our DFT code and VASP agreed within 0.05 eV on a centre and 1 point on a share nine times in ten, but another choice of orbitals often changes a share by 10 to 60% of itself, and typically moves a centre by 0.1 eV, or by 0.3 for an early metal's d and 0.7 for a metal's p."}, "notes": ["Our DFT code projects the states on free atoms' orbitals, made orthogonal by Löwdin's method, and our own script averages over energy, so counts and shares are approximate.", "A shell's centre is the mean energy of the middle 80% of its filled states, over all its element's atoms, and its marks are the means around their 10% and 90% points. Its count includes its share of the bonds, so a formally empty shell has one too.", "Energies are from the Fermi level, and states are counted down to −12 eV, or −17 for In 5s and In 5p. A shell may have gaps between its marks, so its centre is a mean and needn't be a level. Weight in a distant band can pull a mark far out, and the centre too.", "Densities of states are of both spins, and are converged to about 5%, except beside narrow peaks and in dips. Those at the Fermi level are averaged over about 0.1 eV, so beside a steep edge they take in its tail.", "The rest of the states lies in shells that aren't named, such as most elements' outer s, or in no orbital, as between the atoms. Most metals' empty p shells aren't projected on, so their neighbours' counts and shares take in part of that weight.", "These states are calculated without spin–orbit coupling, which would split In 5p and Pt 5d."], "structure": {"cell": {"a": 4.099, "c": 7.293}, "sites": [["Pd", "2a", 0, 0, 0], ["Pt", "2b", 0, 0, 0.5], ["Cu", "2c", 0, 0.5, 0.25], ["In", "2d", 0, 0.5, 0.75]], "relaxed_in": "r²SCAN", "starting_structure": "a calculated one from the Open Quantum Materials Database"}, "values": {"filled_shells": {"Pd 4d": {"electrons_per_atom": 9.4, "centre_eV": -3.12, "lower_mark_eV": -5.0, "upper_mark_eV": -1.5}, "Pt 5d": {"electrons_per_atom": 9.1, "centre_eV": -3.25, "lower_mark_eV": -5.1, "upper_mark_eV": -1.4}, "Cu 3d": {"electrons_per_atom": 9.8, "centre_eV": -2.5, "lower_mark_eV": -4.0, "upper_mark_eV": -1.4}, "In 5s": {"electrons_per_atom": 1.2, "centre_eV": -6.61, "lower_mark_eV": -8.8, "upper_mark_eV": -1.6}, "In 5p": {"electrons_per_atom": 2.2, "centre_eV": -4.1, "lower_mark_eV": -6.8, "upper_mark_eV": -0.9}}, "states_at_the_fermi_level_per_eV_per_atom": 0.23, "mean_states_per_eV_per_atom_in_ranges_from_the_fermi_level": {"−1.5 to 0 eV": 0.71, "−0.3 to 0 eV": 0.24, "0 to 0.3 eV": 0.23, "0 to 1.5 eV": 0.3}, "shares_at_the_fermi_level_percent": {"In 5p": 29, "Pt 5d": 17, "Pd 4d": 15, "Cu 3d": 12, "In 5s": 7, "the rest": 20}, "states_at_the_fermi_level_per_eV_per_atom_of_its_element": {"Pd 4d": 0.14, "Pt 5d": 0.15, "Cu 3d": 0.11, "In 5s": 0.061, "In 5p": 0.27}}, "ground_state": {"method": "r²SCAN", "program": "our DFT code", "energy_above_hull_meV_per_atom": 0, "magnetic_order": "none"}, "notes_on_the_results": {"notes": ["Within 1.5 eV of the Fermi level the density of states, per eV and atom and averaged over about 0.1 eV, is highest (2.04) at −1.40 eV. Within 1.5 eV of the Fermi level it is lowest (0.23) at the Fermi level."]}, "run_times": {"this_property": ["Our DFT code, r²SCAN single point with density of states (4 atoms, 10×10×10 k-mesh, 18×18×18 k-mesh for the density of states): 50 s on 4 vCPUs (AMD EPYC)."]}}